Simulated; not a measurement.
{"formula": "Ce6PuO12", "space_group": "R-3", "property": "magnetic ground state among collinear orders", "method": {"name": "r²SCAN+U (U = 1 eV on Ce and 1 eV on Pu)", "program": "dft", "known_error": "Our tests don't give its error for the magnetic order of a compound of Np or Pu, and it can choose the wrong order, or give one to a crystal that really has none."}, "notes": ["The moments are spins alone, and a site's is that within a sphere whose radius is about 0.4 of its atom's shortest bond.", "The values with spin–orbit coupling rest on a further run, with no atom moved and the spins started along c. All the others leave it out. A small change in Ce's spin doesn't show that the coupling matters little.", "The polarisation is averaged over about 0.1 eV.", "The moments on plutonium are the spins alone, without the orbital moment, which opposes the spin and is usually as large or larger. The real moments on plutonium, and their order, may be quite different, or they may vanish.", "The electrons with a U may settle in several states, and this is the lowest that a search found in this cell. The moment on Ce is the spin alone, without the orbital moment, which opposes the spin and is usually larger."], "caution": "Some of these results are doubtful; see the notes after them.", "structure": {"cell": {"a": 10.344, "c": 9.611}, "sites": [["Ce", "18f", 0.0466, 0.2549, 0.6529], ["Pu", "3a", 0, 0, 0], ["O", "18f", 0.035, 0.2209, 0.3982], ["O", "18f", 0.0384, 0.2095, 0.8946]], "relaxed_in": "r²SCAN+U (U = 1 eV on Ce and 1 eV on Pu)", "starting_structure": "a calculated one from the Alexandria database"}, "values": {"magnetic_order": "ferromagnetic", "kind_of_order_is_decided_in_this_method": false, "net_moment_μB_per_formula_unit": 8.0, "magnetisation_T": 0.31, "site_moments_μB": {"Ce": 0.64, "Pu": 3.57}, "spin_polarisation_at_fermi_level_percent": 100, "whole_band_gap_of_the_insulating_spin_eV": 4.14, "with_spin_orbit": {"sizes_of_spin_moments_μB": {"Ce": 0.63, "Pu": 3.39}, "net_spin_moment_μB_per_formula_unit": 7.78}, "without_it_on_the_same_k_points": {"sizes_of_spin_moments_μB": {"Ce": 0.64, "Pu": 3.57}, "net_spin_moment_μB_per_formula_unit": 8.0}, "list_of_orders": [{"order": "parallel spins", "energy_meV_per_magnetic_atom": 0}, {"order": "Ce opposed to Pu (spins opposed in none of the Pu–Pu pairs at 6.78 Å, none of the Ce–Ce pairs at 3.76 Å, none at 3.79 Å and all of the Ce–Pu pairs at 3.78 Å)", "energy_meV_per_magnetic_atom": 2.4}, {"order": "spins opposed in none of the Pu–Pu pairs at 6.78 Å, 1/3 of the Ce–Ce pairs at 3.76 Å, 1/3 at 3.79 Å and 1/6 of the Ce–Pu pairs at 3.78 Å", "energy_meV_per_magnetic_atom": 2.9}, {"order": "spins opposed in all of the Pu–Pu pairs at 6.78 Å, all of the Ce–Ce pairs at 3.76 Å, none at 3.79 Å and none of the Ce–Pu pairs at 3.78 Å", "energy_meV_per_magnetic_atom": 4.9}]}, "ground_state": {"method": "r²SCAN+U", "program": "dft", "energy_above_hull_meV_per_atom": 0}, "notes_on_the_results": {"notes": ["By their coarse meshes of k-points, the list's energies can be several meV off.", "One compound that might be among its lowest competing phases, Ce₁₆O₂₇ (from the Materials Project, space group P1, with 86 atoms in its primitive cell), went uncalculated, so the energy above the hull may be too low.", "The magnetic order is undecided, since the lowest states are too close to rank with confidence. One of them has opposed spins and no net moment, and the values are for another.", "This is the lowest state found from 19 collinear starts. The list's distances and energies, per Ce or Pu atom, are from rougher runs with fewer k-points, on the structure relaxed from parallel spins. With the full k-points, and relaxed only where that promised a gain, the best other state lies 2.4 meV per Ce or Pu atom higher. The list leaves out further states, from +3.8 up.", "The ground state's Fermi level lies less than 0.1 eV below a gap of about 0.6 eV, with 2 holes between them for every 19 atoms. It is a half-metal, with its gap in the minority spin.", "The crystal comes out as a metal with its U, which suits insulators: a U favours moments, and an order of charges or orbitals that would open a gap can be missed."]}}